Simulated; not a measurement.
{"formula": "AgNi2CoF8", "space_group": "Cmmm", "property": "core-level binding energy in X-ray photoemission", "of": {"line": "F 1s"}, "method": {"name": "r²SCAN+U (U = 2.4 eV on Ni and 2.3 eV on Co) without the valence electrons' spin–orbit coupling, with a core electron taken out of one atom in a supercell of 48 atoms, and the valence electrons relaxed (ΔSCF)", "program": "dft", "known_error": "We have set no line with a U against a measurement. Without one, r²SCAN's own energies in crystals with a gap were usually too high, by up to 1.3 eV for a 1s line and 3.8 for others."}, "notes": ["The spins were started in the crystal's ferrimagnetic order.", "Counted from the valence band's top, an energy tells as much of that top as of the atom's charge, and a spectrum that is counted from the Fermi level would lie higher.", "The energies are the calculation's own, with no measured line to set their scale. In the supercell, the DFT code's search for a lower state of the electrons was off. Satellites, vibrations and surfaces are left out.", "The remaining notes are on the crystal's structure and ground state.", "r²SCAN+U can choose the wrong magnetic order, or give one to a crystal that really has none."], "caution": "Some of these results are doubtful; see the notes after them.", "structure": {"cell": {"a": 6.67, "b": 6.694, "c": 6.491}, "sites": [["Ag", "2a", 0, 0, 0], ["Ni", "4l", 0, 0.5, 0.2586], ["Co", "2d", 0, 0, 0.5], ["F", "4g", 0.3169, 0, 0], ["F", "4h", 0.3048, 0, 0.5], ["F", "8n", 0, 0.2067, 0.2769]], "relaxed_in": "r²SCAN+U (U = 2.4 eV on Ni and 2.3 eV on Co)", "starting_structure": "a calculated one from the Alexandria database"}, "values": {"binding_energy_from_the_valence_band_top_eV": null, "range_over_the_sites_eV": 0.48, "counted_from": "the valence band's top"}, "ground_state": {"method": "r²SCAN+U", "program": "dft", "energy_above_hull_meV_per_atom": 36, "magnetic_order": "ferrimagnetic"}, "notes_on_the_results": {"notes": ["The hole leaves the supercell charged, and the permittivity with which that is corrected for couldn't be calculated. So the energies are too low, by up to about 1.5 eV in a supercell of the usual size, and aren't counted as this crystal's values. The range over the sites needs no such correction.", "These are the figures that aren't counted. F1 682.57 eV, F2 682.71 eV and F3 682.23 eV. Their mean over the atoms is 682.44 eV.", "The remaining notes are on the crystal's structure and ground state.", "The crystal has moments on Ag, which has no U, and in our tests on such compounds so narrow a gap in r²SCAN+U was typically a seventh of HSE06's."]}, "run_times": {"this_property": ["r²SCAN+U single point, 2 runs (12 atoms, spin-polarised): 10 s (64 k-points) and 23 s (256 k-points) on 4 vCPUs (AMD EPYC).", "r²SCAN+U ΔSCF core-level binding energy from a ground state and a core-hole run, 3 runs (48 atoms, 16 k-points, spin-polarised): 2.0 to 3.2 min each on 16 vCPUs (AMD EPYC), summing to 7.7 min.", "r²SCAN single point (12 atoms, 64 k-points, spin-polarised): 16 s on 4 vCPUs (AMD EPYC).", "r²SCAN ΔSCF core-level binding energy from a ground state and a core-hole run, 3 runs (48 atoms, 4×4×4 k-mesh, spin-polarised): 7.1 to 13 min each on 16 vCPUs (AMD EPYC), summing to 28 min.", "Together these used 9.7 vCPU-hours."]}}